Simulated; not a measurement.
{"material": "amorphous La₅₃Si₂₈Al₁₉ oxide", "family": "silicate, aluminate and oxynitride glasses", "design": {"Al": 19, "Mg": 0, "Sr": 0, "La": 53, "Y": 0, "Sc": 0, "Ta": 0, "Ti": 0, "nitrogen": 0}, "nominal_atomic_percent": {"La": 20.08, "Si": 10.61, "Al": 7.2, "O": 62.12}, "method": "A learned potential (a NEP fitted to r²SCAN) cooled 16 melts of about 400 atoms from 3480 K at 7 K/ps in LAMMPS. Anions were kept from pairing in the melts, and any percentage of N in the name is of the anions. The densities and neighbours are the potential's, at 300 K, over the 16 that stayed amorphous. The mean coordination counts the anions around a cation, which lie within 2.4 Å of Al, 3.2 Å of La and 2.1 Å of Si. The neighbours are counted in the same way. The rest are means over small cells, which the potential quenched faster. r²SCAN in the DFT code relaxed the atoms without spin, in a cell whose volume the potential had set, and HSE06 was run on the result. A gap lies between a cell's highest filled and lowest empty levels at Γ, so tail and defect states count. The formation energy is from the elements' crystals and O₂ and N₂ molecules, with no correction. The quench is many orders of magnitude faster than any real melt's, and the glass has no hydrogen or pores, so a deposited film may be denser or lighter. This composition may crystallise or unmix when it is really melted.", "check_against_measurements": {"summary": "This method's density was compared with 56 measurements on bulk silicate, aluminate and oxynitride glasses, of which 23 were new after the potential's last refit. It was 4% low on average and 11% low at worst, in the only glass with Ta, and a change between two glasses was off by 3.7% (root mean square). Only one glass had Ti, and every one with nitrogen also had Mg, Sr, Sc, Y or La. The number density is the same quantity over the known mean mass, so it has the same errors. No deposited film was compared, and nor was any gap, formation energy or coordination number.", "properties": {"density": {"bar": "met", "least_change_taken_as_resolved": "8%"}, "number density": {"bar": "met", "least_change_taken_as_resolved": "8%"}}}, "density_g_per_cm3": {"mean": 4.777, "standard_error": 0.006}, "atoms_per_nm3": {"mean": 67.287, "standard_error": 0.087}, "mean_coordination": {"mean": 5.717, "standard_error": 0.008}, "formation_energy_ev_per_atom": {"mean": -3.421, "standard_error": 0.005}, "r2scan_gap_ev": {"mean": 4.323, "standard_error": 0.079}, "hse06_gap_ev": {"mean": 5.414, "standard_error": 0.079}, "each_glass_density_g_per_cm3": [4.787, 4.765, 4.805, 4.794, 4.763, 4.754, 4.777, 4.771, 4.814, 4.762, 4.754, 4.768, 4.728, 4.793, 4.797, 4.808], "neighbours": {"Al": {"O": {"number": 4.121, "distance_angstrom": 1.783}}, "La": {"O": {"number": 7.193, "distance_angstrom": 2.569}}, "Si": {"O": {"number": 4.0, "distance_angstrom": 1.638}}}, "small_cells": {"asked": 6, "relaxed": 6, "with_hse06": 6, "whose_relaxation_ended_early": 0, "with_crystalline_order": 0}, "run_times": ["a learned potential's quench at 7 K/ps in LAMMPS, 4 melts to a run, 4 runs (399 to 401 atoms): 2,780 to 2,839 s each on 4 vCPUs (AMD EPYC).", "a learned potential's quench of 6 small cells in LAMMPS (79 atoms): 216 s on 4 vCPUs (AMD EPYC).", "r²SCAN relaxation, 6 runs (79 to 82 atoms): 27 to 76 s each on 16 vCPUs (AMD EPYC).", "r²SCAN single point, 6 runs (79 to 82 atoms): 9 to 14 s each on 16 vCPUs (AMD EPYC, Intel Xeon).", "HSE06 single point, 6 runs (79 to 82 atoms): 19 to 27 s each on 16 vCPUs (AMD EPYC, Intel Xeon)."]}